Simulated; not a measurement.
{"material": "amorphous Sn₃₄Ga₂₈Zn₂₆Si₁₂ oxide", "nominal_atomic_percent": {"Ga": 10.77, "O": 61.54, "Si": 4.62, "Sn": 13.08, "Zn": 10.0}, "how_its_cells_were_made": "The learned potential PET-MAD-S 1.6 cooled 6 melts of about 100 atoms (starting temperature 3200 to 3600 K) at 71 to 79 K/ps, with its pressure corrected to DFT's, to 45% of their starting temperature, and then to 300 K in a few ps. VASP, in r²SCAN+rVV10 without spin, then relaxed each glass's atoms and volume at 0 K. Springs kept the hot anions from pairing. So fast a quench leaves more disorder than a real glass has, and the composition may really crystallise or unmix.", "cell": "Number 6 of 6. One cell's values scatter about the glass's.", "atoms_in_the_cell": {"Ga": 10, "O": 61, "Si": 5, "Sn": 13, "Zn": 10}, "structure": {"method": "A learned potential's quench, last relaxed in r²SCAN+rVV10 by our DFT code.", "cubic_cell_side_angstrom": 10.589, "positions_angstrom": {"Ga": [[3.7, 8.83, 4.71], [9.2, 8.42, 2.91], [0.98, 9.79, 4.45], [4.44, 0.1, 7.75], [8.43, 1.25, 2.86], [5.9, 8.59, 2.5], [0.65, 4.65, 6.88], [2.43, 8.76, 7.42], [3.43, 3.63, 1.34], [4.93, 8.53, 9.92]], "O": [[10.32, 6.14, 6.24], [7.55, 0.53, 10.37], [1.91, 3.09, 2.3], [0.31, 1.63, 0.22], [8.3, 0.64, 4.69], [7.75, 5.07, 2.05], [10.1, 5.8, 3.49], [10.12, 9.52, 10.14], [3.92, 1.94, 7.25], [7.48, 8.12, 3.54], [4.29, 6.84, 9.9], [4.38, 5.04, 2.57], [10.18, 8.47, 4.58], [9.44, 2.85, 3.0], [2.07, 5.07, 5.75], [3.52, 4.54, 8.3], [7.88, 8.0, 6.7], [4.24, 6.5, 4.89], [5.48, 1.67, 4.94], [2.63, 5.23, 0.62], [8.74, 3.3, 10.16], [4.88, 3.94, 5.85], [5.22, 3.84, 0.21], [4.22, 1.88, 1.96], [3.26, 10.06, 6.4], [6.16, 0.06, 7.09], [4.21, 7.87, 2.93], [5.08, 1.11, 9.59], [3.76, 9.32, 8.77], [8.85, 1.1, 7.86], [7.22, 5.4, 4.94], [8.66, 7.66, 1.2], [6.15, 10.4, 3.01], [5.47, 8.81, 5.19], [6.36, 3.03, 8.08], [9.45, 7.19, 9.07], [2.88, 2.19, 4.93], [10.4, 5.15, 0.78], [7.57, 5.81, 10.22], [5.28, 9.49, 0.87], [2.83, 2.64, 10.23], [6.73, 8.44, 9.39], [0.45, 8.4, 2.17], [2.16, 6.32, 3.14], [8.39, 3.25, 5.55], [7.06, 2.11, 1.95], [1.76, 0.79, 8.65], [8.36, 5.16, 7.83], [9.03, 10.25, 2.06], [5.85, 5.98, 7.27], [1.3, 7.49, 10.12], [2.25, 0.19, 0.71], [0.45, 0.33, 5.83], [6.16, 7.05, 1.4], [2.0, 8.21, 5.32], [0.76, 4.97, 8.7], [0.67, 0.6, 3.09], [0.4, 2.86, 6.67], [2.79, 10.1, 3.74], [0.59, 8.68, 7.82], [2.81, 6.95, 7.62]], "Si": [[1.86, 1.32, 10.14], [0.09, 8.23, 9.31], [7.62, 6.43, 1.16], [3.78, 6.32, 3.33], [4.29, 2.42, 5.68]], "Sn": [[2.49, 5.98, 9.4], [9.5, 5.05, 9.59], [7.4, 6.94, 8.31], [2.6, 1.38, 3.06], [5.77, 0.83, 1.08], [8.63, 4.52, 3.82], [9.52, 1.62, 6.1], [0.92, 6.56, 4.7], [3.89, 5.57, 6.59], [6.95, 4.28, 6.63], [4.55, 2.99, 9.05], [6.43, 10.55, 5.06], [0.4, 10.21, 1.31]], "Zn": [[9.3, 1.52, 9.68], [4.86, 5.75, 0.74], [1.82, 1.38, 6.81], [7.0, 1.08, 8.51], [0.14, 3.39, 1.53], [0.98, 6.53, 1.49], [8.1, 9.29, 0.02], [6.83, 7.3, 5.19], [7.2, 3.6, 0.7], [9.75, 8.07, 6.5]]}}, "density": {"method": "The volume that VASP's r²SCAN+rVV10 gave after the learned potential's quench.", "known_error": "It was 4% from the measured density (root mean square) in 45 oxide glasses and dense films.", "g_per_cm3": 5.61}, "thermal_conductivity": {"method": "Calculated by the harmonic theory of Allen and Feldman, in r²SCAN+rVV10 without spin, by our plane-wave PAW DFT code. That relaxed the cell's atoms again at its volume, to 0.003 eV/Å, and found its force constants by perturbation theory, at 500 eV and Γ. They were interpolated to 4×4×4 wavevectors, with the long-ranged forces of the Born charges. A mode's diffusivity sums its couplings to the others by the heat flux, and we gave that sum's delta function a Gaussian's standard deviation of 1.1 meV, which is four spacings of the lower half of the modes. The modes have Bose–Einstein statistics, and the structure is frozen at every temperature. Anharmonicity, the long free paths of sound waves, any electrons' heat and a film's interfaces are left out.", "known_error": "It usually reads low, and it failed its check on films. For about 55 bulk oxide glasses at room temperature, it gave a median 0.8 of the measured value, and 0.65 to 1.1 for eight in ten. About a quarter of those were measured as diffusivities, which we multiplied by our own heat capacities. For 19 oxide and nitride films the median was 0.8 too, but that range was 0.5 to 1.6, and it predicted the changes between one laboratory's films no better than assuming none. In–Zn and In–Ga–Zn oxides read 0.45 to 0.75, and no oxide of Hf or Zr could be checked. Other temperatures are nearly unchecked, and the cold values can be much lower still, as Si₃N₄'s was at 100 K.", "at_300_k_w_per_m_k": 0.773, "along_x_y_and_z_at_300_k_w_per_m_k": [0.785, 0.779, 0.757], "by_temperature_w_per_m_k": {"100 K": 0.431, "150 K": 0.571, "200 K": 0.665, "250 K": 0.729, "300 K": 0.773, "400 K": 0.828, "500 K": 0.859, "600 K": 0.877}}, "dielectric_response": {"method": "Perturbation theory in r²SCAN+rVV10 by our DFT code, on a shifted 2×2×2 mesh, with the ions' part from the harmonic modes at Γ. One soft mode can dominate that part in a cell.", "known_error": "These weren't themselves checked against measurements. In 356 oxide cells both constants were a median 2% above those of a method in VASP, whose static constant erred by about 25% against measured oxides. That one was 1.6 to 1.8 times too high for five of nine films with much La or Zr, and only 0.4 to 0.6 of the four highest measured constants, those of Nb₂O₅, SrTa₂O₆, LaLuO₃ and a bismuth borate.", "electronic_dielectric_constant": 3.78, "static_dielectric_constant": 12.6, "mean_born_charges_e": {"Ga": 3.06, "O": -1.99, "Si": 3.28, "Sn": 4.0, "Zn": 2.23}}, "run_times": ["r²SCAN+rVV10 relaxation, perturbation theory with a field and Allen–Feldman sums in our DFT code (99 atoms): 541 s on 16 vCPUs (AMD EPYC)."]}